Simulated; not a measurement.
{"formula": "ScCu4", "space_group": "I4/m", "property": "relaxed structure and formation energy", "method": {"name": "r²SCAN", "program": "dft", "known_error": "On alloys and other crystals with few anions or none in our tests, it missed measured formation enthalpies by 0.05 eV per atom and volumes by 1.5% on average. Its competing phases and elements may have used any of our builds. Put on one zero, their energies agreed within 0.13 meV per atom in nine of ten, but about one magnetic run in fifty ended in another state."}, "notes": ["A learned potential took the relaxation's first steps, and DFT finished it. No distortion of lower symmetry was looked for, except any that an order of spins or orbitals brings, so the crystal may be unstable against one.", "The hull is built from a list of measured and predicted phases of these elements, in the same method. Most of those were relaxed by a learned potential and then loosely by DFT, which in a few left the potential's cell as it was.", "In our tests the cohesive energies of 22 transition metals missed by 0.4 eV per atom on average, and a compound carries its elements' errors in proportion.", "The states at the Fermi level are averaged over about 0.1 eV.", "The formation energy is relative to hcp Sc (ferromagnetic in r²SCAN, unlike the real metal; the moments lower that metal by about 40 meV per Sc atom) and fcc Cu.", "Our list of phases has no other structure of this formula, so none was compared."], "structure": {"cell": {"a": 5.924, "c": 3.772}, "sites": [["Sc", "2a", 0, 0, 0], ["Cu", "8h", 0.192, 0.4109, 0]], "relaxed_in": "r²SCAN", "before_relaxation": {"source": "a calculated one from the Alexandria database", "space_group": "I4/m", "cell": {"a": 6.011, "c": 3.791}, "sites": [["Sc", "2a", 0, 0, 0], ["Cu", "8h", 0.1926, 0.4094, 0]]}}, "values": {"formation_energy_eV_per_atom": -0.165, "energy_above_hull_meV_per_atom": 32, "cohesive_energy_eV_per_atom": 4.09, "band_gap_eV": 0.0, "states_at_fermi_level_per_eV_per_atom": 0.3, "unenhanced_sommerfeld_coefficient_mJ_per_K2_per_mol_of_atoms": 0.71, "density_g_per_cm3": 7.5, "volume_Å3_per_atom": 13.24, "magnetic_order": "none", "dimensions_of_bonding": 3, "is_polar": false, "nearest_neighbours_Å": {"Cu–Cu": 2.51, "Sc–Cu": 2.68}, "neighbours": {"Sc": "12 Cu (8 at 2.68 and 4 at 2.69 Å) [cuboctahedron]", "Cu": "9 Cu at 2.51 to 2.77 Å and 3 Sc (2 at 2.68 and 1 at 2.69 Å) [cuboctahedron]"}, "shortest_distances_of_other_pairs_Å": {"Sc–Sc": 3.77}, "lowest_mixture_of_other_formulas": [{"formula": "Sc2Cu7", "space_group": "C2/m", "share_of_atoms": 0.6, "formation_energy_eV_per_atom": -0.219, "structure_is_from": "our own calculations"}, {"formula": "ScCu5", "space_group": "F-43m", "share_of_atoms": 0.4, "formation_energy_eV_per_atom": -0.166, "structure_is_by_analogy": true}], "energy_above_that_mixture_meV_per_atom": 32}, "notes_on_the_results": {"notes": ["The relaxed crystal is itself among the listed phases, one built by analogy with a form of ScAu₄.", "No lower state came from starting with parallel spins."]}, "run_times": {"relaxation_and_ground_state": ["The learned potential PET-MAD, first guess at the structure, which DFT may not use (5 atoms): 16 s on 4 vCPUs (AMD EPYC).", "r²SCAN single point, 5 runs (5 atoms): from 8 s (500 k-points, light settings) to 16 s (1,296 k-points) on 4 vCPUs (AMD EPYC), summing to 56 s.", "r²SCAN relaxation (5 atoms, 640 k-points, 5 steps): 15 s on 4 vCPUs (AMD EPYC).", "r²SCAN single point with band energies (5 atoms, 768 k-points, bands at 414 k-points): 20 s on 4 vCPUs (AMD EPYC).", "Together these used 7.1 vCPU-minutes."]}}